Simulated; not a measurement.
{"formula": "TiHTeI", "space_group": "R3m", "property": "refractive index and optical absorption", "method": {"name": "r²SCAN+rVV10 by independent particles, moved to HSE06's gap, without excitons, local fields, phonons or spin–orbit coupling", "program": "dft", "known_error": "In our tests on 54 crystals with direct gaps over 1.2 eV, it missed the refractive index measured below the gap by 3% on average, while Abbe numbers were about a quarter too high, and absorption near the edge was often only half the measured."}, "notes": ["Local fields would lower the index and the absorption most for light polarised perpendicular to its layers. In our tests on four layered semiconductors, that index less the one within the layers was 0.2 to 0.6 too high, so a large birefringence may be half the real one, and a small one many times too small or of the wrong sign. If p, d or f levels of Te and I form a band edge, spin–orbit coupling mixes them, which can brighten a weak or forbidden transition, though not one that parity forbids.", "The onsets share the error of HSE06's gap. We have no test on such crystals, and in our tests on other compounds of early transition metals HSE06 was usually wider than the measured gap, mostly an edge of absorption, by 0.4 to 1.0 eV.", "Coordinates of k are in the reciprocal axes of the conventional cell.", "The remaining notes are on the crystal's structure and ground state.", "Without spin–orbit coupling, a narrow gap in r²SCAN+rVV10 of a compound of Sb, Te, Hg or Tl can be too wide as well as too narrow.", "With spin–orbit coupling a gap in r²SCAN+rVV10 is usually too narrow, so it needn't be nearer the real one than the gap without."], "caution": "Some of these results are doubtful; see the notes after them.", "structure": {"cell": {"a": 3.607, "c": 22.152}, "sites": [["Ti", "3a", 0, 0, 0], ["H", "3a", 0, 0, 0.3336], ["Te", "3a", 0, 0, 0.5829], ["I", "3a", 0, 0, 0.7557]], "relaxed_in": "r²SCAN+rVV10", "starting_structure": "a calculated one from the Alexandria database"}, "values": {"refractive_index_at_long_wavelengths": 3.35, "electronic_permittivity": 11.3, "refractive_index_at_589_nm": 4.63, "refractive_index_at_589_nm_by_polarisation": {"across c": 5.0, "along c": 3.79}, "birefringence_at_long_wavelengths": 0.408, "birefringence_at_589_nm": 1.21, "abbe_number": null, "onset_of_direct_absorption_at_1_per_μm_eV": 2.0, "onset_above_band_gap_eV": 0.52, "onset_of_direct_absorption_at_10_per_μm_eV": 2.13, "direct_absorption_at_589_nm_per_μm": 8.8, "efficiency_of_an_ideal_solar_cell_0.5_μm_thick_by_direct_absorption_percent": 15.6}, "ground_state": {"method": "r²SCAN+rVV10", "program": "dft", "energy_above_hull_meV_per_atom": 34, "magnetic_order": "none"}, "notes_on_the_results": {"notes": ["Every transition is moved up by 0.50 eV, which makes the least direct gap 2.00 eV, as in HSE06. The band gap in HSE06 is 1.49 eV, and without phonons nothing is absorbed between the two.", "The transition across r²SCAN+rVV10's least direct gap, at a point near k = (0.09, 0.02, 1.33), is weak: its Kane energy 2|p|²/m is 0.38 eV, as a mean over polarisations (0.43 across c and 0.26 along c). The first transition at that point whose mean Kane energy is 1 eV or more lies 0.95 eV higher.", "Up to 9 eV, the mean ε₂, smoothed by 0.1 eV, has peaks of 13 at 2.5 eV, 15 at 3.2 eV, 21 at 3.9 eV and 5.0 at 7.1 eV.", "Light of 589 nm lies above the direct gap, so the index there is the real part of a complex one, which we haven't tested and which can change fast with the wavelength. The mean index doesn't rise from 656 nm to 486, where it is 4.12 and 3.98, so it has no Abbe number.", "Sunlight (AM1.5G) offers 29.4 mA/cm² above the band gap of 1.49 eV, of which a film 500 nm thick on a mirror, with no reflection at its front, absorbs 14.5 by direct transitions. With only the radiative loss of a perfect absorber with that gap, a film's efficiency would be 15.6%. With so indirect a gap a real film also absorbs with a phonon's help, as silicon does, and could be far more efficient.", "Spin–orbit coupling, which is left out, narrows the least direct gap by 0.25 eV, and may move the onsets by as much. The absorption at 589 nm could then be much stronger."]}, "run_times": {"this_property": ["HSE06 single point with band energies (4 atoms, 256 k-points, bands at 3 k-points): 30 s on 16 vCPUs (Intel Xeon).", "r²SCAN+rVV10 single point with independent-particle optics (4 atoms, 242 k-points, 121-point k-mesh for the optics, 45 bands, k·p interpolation between the k-points): 17 s on 4 vCPUs (Intel Xeon).", "r²SCAN+rVV10 single point with independent-particle optics (4 atoms, 242 k-points, 1 k-point for the optics, 13 empty bands): 16 s on 4 vCPUs (Intel Xeon).", "Together these used 10 vCPU-minutes."]}}